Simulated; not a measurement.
{"formula": "DyWC2", "space_group": "Pnma", "property": "relaxed structure and formation energy", "method": {"name": "r²SCAN", "program": "our DFT code", "known_error": "On compounds of trivalent lanthanides with 4f in the core in our tests, it missed measured volumes by 1.5% and five formation enthalpies by 0.1 eV per atom on average. Its competing phases and elements may have used any of our builds. Put on one zero, their energies agreed within 0.13 meV per atom in nine of ten, but about one magnetic run in fifty ended in another state."}, "notes": ["A learned potential took the relaxation's first steps, and DFT finished it. No distortion of lower symmetry was looked for, except any that an order of spins or orbitals brings, so the crystal may be unstable against one.", "The values with spin–orbit coupling rest on a further run, with no atom moved. All the others leave it out. In our tests on six compounds, our DFT code and VASP differed by 0.01 eV per atom on average in the coupling's effect on the formation energy. The coupling's change in the states at the Fermi level is from a coarse mesh of k-points, which in our tests left it up to 0.06 per eV per atom off.", "The hull is built from a list of measured and predicted phases of these elements, in the same method. Most of those were relaxed by a learned potential and then loosely by DFT, which in a few left the potential's cell as it was.", "The states at the Fermi level are averaged over about 0.1 eV.", "A label such as C1 counts that element's sites, in the structure's order.", "Our list of phases has no other structure of this formula, so none was compared.", "Dy is calculated as trivalent, with its 4f electrons held in the core, so their moment and levels are left out. Its PAW file is pslibrary's, regenerated with an added f projector that was set by agreement with VASP.", "Holding 4f in the core leaves false steps in formation energy from one lanthanide to the next. The energy above the hull mostly cancels these steps. A frozen 4f shell overstates the lanthanides' contraction.", "Its values with spin–orbit coupling are our DFT code's without it, plus the changes that VASP finds in r²SCAN, since our DFT code can't add it with our PAW files that hold 4f electrons in the core."], "values": {"formation_energy_eV_per_atom": -0.411, "energy_above_hull_meV_per_atom": 1, "band_gap_eV": 0.0, "states_at_fermi_level_per_eV_per_atom": 0.28, "unenhanced_sommerfeld_coefficient_mJ_per_K2_per_mol_of_atoms": 0.65, "density_g_per_cm3": 11.86, "volume_Å3_per_atom": 12.96, "magnetic_order_without_4f_moments": "none", "formation_energy_with_spin_orbit_eV_per_atom": -0.392, "band_gap_with_spin_orbit_eV": 0.0, "states_at_fermi_level_with_spin_orbit_per_eV_per_atom": 0.29, "dimensions_of_bonding": 3, "is_polar": false, "nearest_neighbours_Å": {"W–C": 2.02, "Dy–C": 2.45}, "neighbours": {"Dy": "7 C at 2.45 to 2.61 Å, 7 W at 3.19 to 3.38 Å and 4 Dy (2 at 3.37 and 2 at 3.54 Å)", "W": "5 C at 2.02 to 2.28 Å, 4 W (2 at 3.13 and 2 at 3.37 Å) and 7 Dy at 3.19 to 3.38 Å [WC₅ trigonal bipyramid]", "C1": "2 W at 2.02 and 2.12 Å (180° apart) and 4 Dy (2 at 2.49 and 2 at 2.55 Å)", "C2": "3 W (2 at 2.09 and 1 at 2.28 Å) and 3 Dy (1 at 2.45 and 2 at 2.61 Å)"}, "lowest_mixture_of_other_formulas": [{"formula": "Dy5W2C7", "space_group": "Cmmm", "share_of_atoms": 0.7, "formation_energy_eV_per_atom": -0.513, "structure_is_by_analogy": true}, {"formula": "WC", "space_group": "P-6m2", "share_of_atoms": 0.3, "formation_energy_eV_per_atom": -0.177, "structure_is_from": "the Materials Project"}], "energy_above_that_mixture_meV_per_atom": 1}, "structure": {"cell": {"a": 5.713, "b": 3.372, "c": 10.765}, "sites": [["Dy", "4c", 0.0865, 0.25, 0.1372], ["W", "4c", 0.4027, 0.25, 0.8889], ["C", "4c", 0.1593, 0.25, 0.7528], ["C", "4c", 0.2214, 0.25, 0.483]], "relaxed_in": "r²SCAN", "before_relaxation": {"source": "a calculated one from the Materials Project", "space_group": "Pnma", "cell": {"a": 5.715, "b": 3.377, "c": 10.769}, "sites": [["Dy", "4c", 0.0856, 0.25, 0.1375], ["W", "4c", 0.4035, 0.25, 0.8891], ["C", "4c", 0.1596, 0.25, 0.7529], ["C", "4c", 0.2217, 0.25, 0.4829]]}}, "notes_on_the_results": {"notes": ["Through its 7 C, Dy shares faces with 2 Dy, edges with 4 Dy and 7 W, and corners with 4 Dy and 3 W. Through its 5 C, W shares edges with 7 Dy and 2 W, and corners with 3 Dy and 4 W (W–C–W 107 to 180°).", "The formation energy is relative to hcp Dy (taken without spin, though weak 5d moments would lower that metal by about 20 meV per atom in r²SCAN with 4f frozen), bcc W and graphite.", "The relaxed crystal is itself among the listed phases, one from the Materials Project, and the Materials Project or the COD lists a sample in its space group.", "No lower state came from starting with parallel spins.", "Its electrons could fill whole bands, but these overlap the next by at least 0.71 eV."]}, "run_times": {"relaxation_and_ground_state": ["The learned potential PET-OMat, first guess at the structure, which DFT may not use (16 atoms): 13 s on 4 vCPUs (AMD EPYC).", "Our DFT code, r²SCAN single point, 2 runs (16 atoms): 10 s (162 k-points, light settings) and 13 s (60 k-points, spin-polarised) on 4 vCPUs (AMD EPYC).", "Our DFT code, r²SCAN single point, 3 runs (16 atoms): from 7 s (162 k-points, spin-polarised, light settings) to 13 s (448 k-points) on 16 vCPUs (AMD EPYC), summing to 28 s.", "Our DFT code, r²SCAN relaxation (16 atoms, 210 k-points, 6 steps): 16 s on 16 vCPUs (AMD EPYC).", "Our DFT code, r²SCAN single point with band energies (16 atoms, 216 k-points, bands at 222 k-points): 20 s on 16 vCPUs (AMD EPYC)."]}}